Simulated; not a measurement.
{"formula": "C10H14CuO4", "space_group": "P2_1/c", "property": "refractive index and optical absorption", "method": {"name": "r²SCAN+rVV10 by independent particles, moved to HSE06's gap, without excitons, local fields, phonons or spin–orbit coupling", "program": "dft", "known_error": "We have no test on magnets, and in our tests on 54 other crystals with direct gaps over 1.2 eV, it missed the refractive index measured below the gap by 3% on average."}, "notes": ["In a magnet one shift for all transitions is crude, and those within an ion's own shell, which colour many such crystals, are missing. Local fields, which are strong in a molecule or a molecular ion, would lower the index most along its bonds, and can halve the birefringence, though they hardly changed a carbonate's.", "The onsets share the error of HSE06's gap. In our tests on nine magnetic oxides of copper, HSE06's gap was always wider than the measured one, by 1.4 eV on average.", "The remaining notes are on the crystal's structure and ground state.", "r²SCAN binds monovalent Cu in oxides too weakly against divalent Cu and the metal, by about 0.1 eV for each Cu atom in our test against measurement. So it makes Cu₂O unstable against CuO and Cu, though the real one is stable.", "Without a U, the gap in r²SCAN+rVV10 of a compound with moments on an open d shell can be several times too narrow.", "r²SCAN+rVV10 can choose the wrong magnetic order, or give one to a crystal that really has none."], "caution": "The crystal's structure or ground state is in some doubt; see the notes after the results.", "values": {"refractive_index_at_long_wavelengths": 1.7, "electronic_permittivity": 2.91, "refractive_index_at_589_nm": 1.74, "refractive_index_at_589_nm_by_polarisation": {"at 8° from c": 1.63, "along b": 1.74, "nearly perpendicular to the bc plane": 1.85}, "birefringence_at_long_wavelengths": 0.191, "birefringence_at_589_nm": 0.219, "abbe_number": 28, "onset_of_direct_absorption_at_1_per_μm_eV": 4.66, "onset_above_band_gap_eV": 0.97, "onset_of_direct_absorption_at_10_per_μm_eV": 4.84, "direct_absorption_at_589_nm_per_μm": 0, "efficiency_of_an_ideal_solar_cell_0.5_μm_thick_by_direct_absorption_percent": 0.1}, "structure": {"cell": {"a": 9.868, "b": 4.832, "c": 13.61, "beta": 129.94}, "sites": [["Cu", "2a", 0, 0, 0], ["H", "4e", 0.0548, 0.2173, 0.709], ["H", "4e", 0.2678, 0.5493, 0.8676], ["H", "4e", 0.2784, 0.781, -0.0274], ["H", "4e", 0.4028, 0.0328, 0.5335], ["H", "4e", 0.3899, 0.076, 0.8825], ["H", "4e", 0.3681, 0.2612, 0.7617], ["H", "4e", 0.4806, 0.5623, 0.3142], ["C", "4e", 0.0428, 0.0311, 0.6595], ["C", "4e", 0.1264, 0.0824, 0.4296], ["C", "4e", 0.1975, 0.5869, 0.1935], ["C", "4e", 0.2792, 0.5623, 0.9529], ["C", "4e", 0.3706, 0.0529, 0.7944], ["O", "4e", 0.1633, 0.1981, 0.9943], ["O", "4e", 0.2034, 0.6939, 0.6444]], "relaxed_in": "r²SCAN+rVV10", "starting_structure": "a measured one from the Crystallography Open Database"}, "ground_state": {"method": "r²SCAN+rVV10", "program": "dft", "energy_above_hull_meV_per_atom": 165, "magnetic_order": "ferromagnetic", "kind_of_order_is_decided_in_this_method": false}, "notes_on_the_results": {"notes": ["Every transition is moved up by 1.76 eV, which makes the least direct gap 3.69 eV, as in HSE06. That is also its band gap.", "The transition across r²SCAN+rVV10's least direct gap, at Γ, is forbidden or nearly so: its Kane energy 2|p|²/m is under 0.01 eV. The first transition at that point whose mean Kane energy is 1 eV or more lies 1.75 eV higher.", "Direct absorption that is under 1 per μm, but can still matter in a thick piece, begins at the least direct gap of 3.69 eV.", "Some polarisation reaches 1 per μm at 4.63 eV, and at 4.93 eV all of them do, a spread of 0.30 eV. The first polarisation lies along b and the last at 29° from a, 90° apart. In between, the strongest absorption falls back to 1.5 per μm, at 4.76 eV.", "Up to 11 eV, the mean ε₂, smoothed by 0.1 eV, has 5 peaks, of which the lowest in energy and the most prominent are 2.7 at 4.9 eV, 3.5 at 5.6 eV, 1.7 at 7.2 eV and 2.6 at 8.6 eV.", "The remaining notes are on the crystal's structure and ground state.", "Its volume ends 9% smaller and its cell's c ends 9% shorter than in the measured structure from which it began. The calculation leaves out thermal and zero-point expansion.", "The magnetic order is undecided, since the lowest states are too close to rank with confidence."]}, "run_times": {"this_property": ["HSE06 single point with band energies (58 atoms, 18 k-points, bands at 10 k-points, spin-polarised): 2.6 min on 16 vCPUs (Intel Xeon).", "r²SCAN+rVV10 single point with independent-particle optics (58 atoms, 80 k-points, 20-point k-mesh for the optics, 227 bands, k·p interpolation between the k-points, spin-polarised): 71 s on 16 vCPUs (AMD EPYC).", "r²SCAN+rVV10 single point with independent-particle optics (58 atoms, 80 k-points, 1 k-point for the optics, 73 empty bands, spin-polarised): 48 s on 16 vCPUs (AMD EPYC).", "Together these used 73 vCPU-minutes."]}}